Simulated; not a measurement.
{"formula": "Ba4Sr5Ca2", "space_group": "C2/m", "property": "a calculation that gave no result", "of": {"calculation": "the analysis of the Fermi level", "settings": {"has_empty_d": true}}, "method": {"name": "the analysis of the Fermi level, for the crystal as relaxed in r²SCAN", "program": "dft"}, "caution": "The crystal's structure or ground state is in some doubt; see the notes after the results.", "structure": {"cell": {"a": 29.381, "b": 4.107, "c": 10.566, "beta": 94.03}, "sites": [["Ba", "4i", 0.226, 0, 0.82], ["Ba", "4i", 0.459, 0, 0.6436], ["Sr", "2a", 0, 0, 0], ["Sr", "4i", 0.3192, 0, 0.5348], ["Sr", "4i", 0.3702, 0, 0.9425], ["Ca", "4i", 0.0892, 0, 0.7073]], "relaxed_in": "r²SCAN", "starting_structure": "a calculated one from the Alexandria database"}, "ground_state": {"method": "r²SCAN", "program": "dft", "energy_above_hull_meV_per_atom": 58, "magnetic_order": "antiferromagnetic"}, "notes_on_the_results": {"notes": ["The DFT code has no result, since this run didn't finish.", "The remaining notes are on the crystal's structure and ground state.", "DFT often gives a metal weak moments that the real one lacks, so this one's may not be real.", "In its magnetic order, a distortion shifts atoms by up to 0.04 Å, which is averaged out in the structure that is given."]}, "run_times": {"this_calculation": ["r²SCAN single point with density of states, with its SCF unconverged, 2 runs (44 atoms, 243 k-points, 768-point k-mesh for the density of states, spin-polarised): 1.8 to 2.9 h each on 32 vCPUs (Intel Xeon).", "r²SCAN single point with density of states, out of memory (44 atoms, 243 k-points, 768-point k-mesh for the density of states, spin-polarised): 4 s on 32 vCPUs (Intel Xeon).", "Together these used 150 vCPU-hours."]}}